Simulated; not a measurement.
{"formula": "SrGaTeO5", "space_group": "C2/c", "property": "phonon spectrum", "method": {"name": "harmonic phonons by finite displacements in r²SCAN", "program": "Our DFT code for the forces and phonopy 4.13 for the interpolation, with our own scripts for the force constants and sums", "known_error": "In our tests of r²SCAN, 11 of 136 crystals with a measured structure had an imaginary mode, and in 7 crystals whose lowest mode was at 20i to 73i cm⁻¹, VASP's lay within 9 cm⁻¹ of it."}, "notes": ["The force constants are from frozen waves at 6 distinct wavevectors, on a superlattice that is at least 11 Å across.", "The electrons are smeared by 0.15 eV, which weakens any anomaly that comes from the Fermi surface.", "The zone's boundary is listed only where a wave doubles the cell.", "In a metal an imaginary mode can depend on the functional: in our test on a compound without moments, one of about 70i cm⁻¹ in r²SCAN was a real 75 in PBEsol.", "The k-points can move a metal's low modes far: in our tests a denser mesh raised one by half in one metal, and made a large imaginary one real in another.", "The dispersion's lines are in the reciprocal axes of the conventional cell, and run from Γ up to the wave that doubles the primitive cell. A point with * is interpolated, which is least sure for the lowest branches, and can make a real mode imaginary.", "A negative frequency is an imaginary one.", "Wavevectors q are in the reciprocal axes of the conventional cell. After ≡ comes the shortest equivalent one.", "The values leave out spin–orbit coupling."], "caution": "Some of these results are doubtful; see the notes after them.", "values": {"has_imaginary_modes": true, "most_imaginary_frequency_cm-1": -621, "most_imaginary_at": "q = (1, 0, 0) ≡ (0, 1, 0)", "highest_frequency_cm-1": 703, "optical_frequencies_at_gamma_cm-1": [-452, 56, 56, 98, 108, 122, 125, 146, 157, 175, 186, 189, 195, 197, 199, 212, 229, 233, 248, 258, 263, 264, 286, 289, 300, 319, 331, 350, 365, 370, 372, 376, 389, 408, 438, 442, 470, 516, 543, 571, 581, 600, 605, 658, 703], "frequencies_at_zone_boundary_cm-1": {"q = (1, 0, 0) ≡ (0, 1, 0)": [-621, 35, 45, 67, 68, 86, 111, 116, 120, 129, 136, 137, 152, 177, 179, 181, 198, 208, 212, 226, 226, 230, 252, 257, 260, 281, 289, 304, 313, 328, 332, 344, 364, 369, 386, 401, 430, 437, 441, 451, 532, 539, 560, 567, 589, 603, 678, 692], "q = (1/2, 1/2, 0)": [-445, 18, 51, 63, 77, 89, 96, 117, 135, 140, 140, 154, 161, 164, 167, 188, 195, 200, 208, 224, 239, 253, 254, 262, 273, 281, 282, 293, 321, 334, 340, 350, 357, 371, 373, 392, 405, 437, 454, 478, 518, 539, 552, 573, 592, 602, 682, 687], "q = (1, 0, 1/2) ≡ (0, 1, 1/2)": [-200, -200, 50, 50, 98, 98, 102, 102, 136, 136, 146, 146, 150, 150, 172, 172, 195, 195, 216, 216, 237, 237, 252, 252, 281, 281, 293, 293, 335, 335, 341, 341, 348, 348, 382, 382, 441, 441, 457, 457, 539, 539, 568, 568, 578, 578, 686, 686], "q = (1/2, 1/2, 1/2)": [-149, -74, 41, 70, 84, 90, 101, 110, 122, 125, 138, 151, 157, 164, 169, 194, 197, 209, 210, 222, 231, 236, 252, 260, 290, 291, 296, 298, 308, 319, 328, 336, 353, 370, 379, 394, 426, 441, 447, 481, 527, 540, 559, 560, 582, 594, 682, 685], "q = (0, 0, 1/2)": [-56, -56, 68, 68, 78, 78, 105, 105, 143, 143, 159, 159, 172, 172, 183, 183, 198, 198, 213, 213, 233, 233, 274, 274, 288, 288, 303, 303, 332, 332, 350, 350, 359, 359, 378, 378, 396, 396, 469, 469, 530, 530, 556, 556, 595, 595, 682, 682]}, "dispersion_cm-1": {"(ζ, 0, 0)": {"ζ = 0": [-452, 0, 0, 0, 56, 56, 98, 108, 122, 125, 146, 157, 175, 186, 189, 195, 197, 199, 212, 229, 233, 248, 258, 263, 264, 286, 289, 300, 319, 331, 350, 365, 370, 372, 376, 389, 408, 438, 442, 470, 516, 543, 571, 581, 600, 605, 658, 703], "ζ = 1/2*": [-444, 42, 52, 56, 67, 82, 107, 110, 126, 128, 140, 151, 162, 180, 185, 192, 196, 201, 213, 216, 230, 242, 258, 259, 264, 276, 288, 315, 319, 334, 334, 348, 363, 367, 374, 384, 404, 436, 456, 479, 524, 528, 573, 574, 579, 595, 685, 688], "ζ = 1": [-621, 35, 45, 67, 68, 86, 111, 116, 120, 129, 136, 137, 152, 177, 179, 181, 198, 208, 212, 226, 226, 230, 252, 257, 260, 281, 289, 304, 313, 328, 332, 344, 364, 369, 386, 401, 430, 437, 441, 451, 532, 539, 560, 567, 589, 603, 678, 692]}, "(0, ζ, 0)": {"ζ = 0": [-452, 0, 0, 0, 56, 56, 98, 108, 122, 125, 146, 157, 175, 186, 189, 195, 197, 199, 212, 229, 233, 248, 258, 263, 264, 286, 289, 300, 319, 331, 350, 365, 370, 372, 376, 389, 408, 438, 442, 470, 516, 543, 571, 581, 600, 605, 658, 703], "ζ = 1/2*": [-544, -5, 49, 57, 72, 82, 106, 113, 114, 128, 139, 152, 154, 163, 169, 197, 200, 206, 208, 211, 235, 257, 260, 261, 278, 283, 291, 302, 316, 331, 335, 348, 360, 368, 378, 401, 426, 438, 441, 455, 525, 541, 565, 574, 594, 600, 675, 695], "ζ = 1": [-621, 35, 45, 67, 68, 86, 111, 116, 120, 129, 136, 137, 152, 177, 179, 181, 198, 208, 212, 226, 226, 230, 252, 257, 260, 281, 289, 304, 313, 328, 332, 344, 364, 369, 386, 401, 430, 437, 441, 451, 532, 539, 560, 567, 589, 603, 678, 692]}, "(0, 0, ζ)": {"ζ = 0": [-452, 0, 0, 0, 56, 56, 98, 108, 122, 125, 146, 157, 175, 186, 189, 195, 197, 199, 212, 229, 233, 248, 258, 263, 264, 286, 289, 300, 319, 331, 350, 365, 370, 372, 376, 389, 408, 438, 442, 470, 516, 543, 571, 581, 600, 605, 658, 703], "ζ = 1/4*": [-342, 23, 37, 54, 65, 77, 92, 102, 124, 141, 148, 163, 174, 183, 184, 188, 194, 204, 214, 216, 228, 250, 266, 269, 271, 277, 300, 308, 312, 340, 345, 364, 364, 366, 375, 390, 402, 425, 453, 472, 518, 540, 564, 578, 587, 603, 666, 697], "ζ = 1/2": [-56, -56, 68, 68, 78, 78, 105, 105, 143, 143, 159, 159, 172, 172, 183, 183, 198, 198, 213, 213, 233, 233, 274, 274, 288, 288, 303, 303, 332, 332, 350, 350, 359, 359, 378, 378, 396, 396, 469, 469, 530, 530, 556, 556, 595, 595, 682, 682]}}, "density_of_states": {"bin_width_cm-1": 40, "percent_of_modes": [2, 6, 7, 9, 9, 9, 8, 8, 8, 7, 4, 4, 1, 5, 6, 1, 1, 3], "percent_imaginary": 2.4}, "mean_frequency_cm-1": null, "zero_point_energy_meV_per_atom": null, "vibrational_entropy_J_per_K_mol_atoms": null, "isochoric_heat_capacity_J_per_K_mol_atoms": null}, "structure": {"cell": {"a": 6.968, "b": 9.372, "c": 7.594, "beta": 114.24}, "sites": [["Sr", "4e", 0, 0.3333, 0.25], ["Ga", "4e", 0, 0.6873, 0.25], ["Te", "4a", 0, 0, 0], ["O", "4e", 0, 0.0645, 0.25], ["O", "8f", 0.1003, 0.204, 0.6021], ["O", "8f", 0.1925, 0.4405, 0.9185]], "relaxed_in": "r²SCAN", "starting_structure": "a calculated one from the Alexandria database"}, "ground_state": {"method": "r²SCAN", "program": "our DFT code", "energy_above_hull_meV_per_atom": 115, "magnetic_order": "none"}, "notes_on_the_results": {"notes": ["The imaginary modes weren't calculated again with more k-points, although too few can make one where the bands are steep.", "There are imaginary modes at 6 of the 6 wavevectors that were calculated. The lowest calculated mode is 621i cm⁻¹ at the zone-boundary point q = (1, 0, 0) ≡ (0, 1, 0). It has 100% of its kinetic energy on O. O moves furthest. So the crystal, as calculated, would distort at 0 K.", "The sums over the modes don't count as values, since they need every mode to be real. With every imaginary mode, which is 2.4% of all, taken as a real one of the same size, the sums over the zone give a mean frequency of 302 cm⁻¹, a zero-point energy of 56.1 meV per atom, and at 298 K an entropy of 23.2 and a heat capacity of 20.4 J/(K·mol of atoms). The lowest gap in the spectrum runs from 486 to 516 cm⁻¹.", "It's calculated as a metal, without LO–TO splitting, so if the real crystal has a gap, the top of each band of modes may be too low.", "The remaining notes are on the crystal's structure and ground state.", "By the formula's charges, its Te has a partly filled s shell, so in the real crystal those ions may split into two valences and open a gap. In our tests BaBiO₃, SrBiO₃ and BiO₂ were metals with one Bi site, but had gaps in lower forms with two."]}, "run_times": {"this_property": ["Our DFT code, r²SCAN single point, 122 runs: from 9 s (16 atoms, 192 k-points) to 1.7 min (32 atoms, 96 k-points) on 16 vCPUs, summing to 95 min.", "phonopy, phonon spectrum and thermal properties from given force constants (16 atoms): 2 s on 4 vCPUs (AMD EPYC).", "phonopy, phonon density of states from given force constants (16 atoms): 1 s on 4 vCPUs (AMD EPYC).", "phonopy, phonon dispersion from given force constants (16 atoms): 1 s on 4 vCPUs (AMD EPYC).", "Together these used 25 vCPU-hours."]}}